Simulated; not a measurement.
{"formula": "Y2MoO6", "space_group": "P4_2/mnm", "property": "electric field gradients and quadrupole couplings", "method": {"name": "r²SCAN", "program": "dft", "known_error": "In our tests on 74 crystals, 83 quadrupole couplings of various elements lay typically 10% from the measured ones, and within 25% four times in five, though small ones can be far off."}, "notes": ["The gradients are for atoms at rest. Vzz is the tensor's principal value of largest size. A coupling is the size of eQVzz/h, for the isotope's tabulated quadrupole moment Q (Stone, IAEA, INDC(NDS)-0833, 2021). A site's number counts its element's sites in the structure's order.", "The remaining notes are on the crystal's structure and ground state.", "The gap in r²SCAN is typically 20 to 30% too narrow, by our tests."], "caution": "Some of these results are doubtful; see the notes after them.", "values": {"sites": {"Y": {"Vzz_1e21_V_per_m2": 5.95, "asymmetry": 0.31}, "Mo": {"Vzz_1e21_V_per_m2": 4.24, "asymmetry": 0.04, "isotope": "95Mo", "quadrupole_coupling_size_MHz": 2.25, "highest_NQR_line_MHz": 0.676}, "O1": {"Vzz_1e21_V_per_m2": 2.03, "asymmetry": 0.14, "Vzz_axis": "at right angles to c (towards a neighbouring Mo)", "isotope": "17O", "quadrupole_coupling_size_MHz": 1.26, "highest_NQR_line_MHz": 0.376}, "O2": {"Vzz_1e21_V_per_m2": 1.47, "asymmetry": 0.89, "Vzz_axis": "towards a neighbouring Mo", "isotope": "17O", "quadrupole_coupling_size_MHz": 0.912, "highest_NQR_line_MHz": 0.246}}}, "structure": {"cell": {"a": 4.953, "c": 9.892}, "sites": [["Y", "4e", 0, 0, 0.3319], ["Mo", "2a", 0, 0, 0], ["O", "4f", 0.2741, 0.2741, 0], ["O", "8j", 0.3159, 0.3159, 0.3553]], "relaxed_in": "r²SCAN", "starting_structure": "a calculated one from the Alexandria database"}, "ground_state": {"method": "r²SCAN", "program": "dft", "energy_above_hull_meV_per_atom": 127, "magnetic_order": "none"}, "notes_on_the_results": {"notes": ["By Löwdin's projections, O1's p orbital along the axis of Vzz holds 1.61 electrons, and the two across it 1.66 each on average; O2's p orbital along the axis of Vzz holds 1.63 electrons, and the two across it 1.66 each on average. These counts move charge from anions to cations, so they compare only between sites with like neighbours, and to about 0.03 electron. In our tests an imbalance of under 0.2 electron followed the gradient poorly.", "Where the asymmetry is near 1, Vzz's sign and axis say little.", "The remaining notes are on the crystal's structure and ground state.", "The crystal lies 127 meV per atom above another structure of this formula, a measured one (COD 1533443) in space group C2/c."]}, "run_times": {"this_property": ["r²SCAN single point with electric field gradients (18 atoms, 192 k-points): 9 s on 4 vCPUs (AMD EPYC).", "r²SCAN single point (18 atoms, 192 k-points): 18 s on 4 vCPUs (AMD EPYC).", "Together these used 1.8 vCPU-minutes."]}}